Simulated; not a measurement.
{"formula": "CsH", "space_group": "Cmcm", "property": "large polarons", "method": {"name": "r²SCAN+rVV10, by Fröhlich's model and Feynman's solution of it, from the band masses, the Born charges and the vibrations at Γ, with the response to a field in r²SCAN", "program": "dft", "known_error": "In our tests on six simple semiconductors and halides, the electrons' coupling lay within 20% of the value that follows from measurements in five (listed by Devreese, arXiv:cond-mat/0004497) and was half of it in CuCl (whose measured phonon we took from memory), and holes, edges of d or f bands and compounds of Pb, Bi or Po weren't tested."}, "notes": ["Masses are in electron masses, at the polar phonons' energy from each band edge, and α is the Fröhlich coupling. The model leaves out short-range forces, which can trap a carrier whatever its α.", "Here k is in the reciprocal vectors of the cell that is given.", "The remaining notes are on the crystal's structure and ground state.", "The gap in r²SCAN+rVV10 is typically 20 to 30% too narrow, by our tests."], "caution": "The crystal's structure or ground state is in some doubt; see the notes after the results.", "values": {"electron_frohlich_coupling": 1.66, "electron_polaron_binding_meV": 152, "electron_polaron_mass_m_e": 0.61, "hole_frohlich_coupling": null, "hole_polaron_binding_meV": null, "hole_polaron_mass_m_e": null, "mean_longitudinal_polar_phonon_meV": 89}, "structure": {"cell": {"a": 3.911, "b": 11.507, "c": 5.014}, "sites": [["Cs", "4c", 0, 0.1208, 0.25], ["H", "4c", 0, 0.3891, 0.25]], "relaxed_in": "r²SCAN+rVV10", "starting_structure": "a calculated one from the Materials Cloud three-dimensional crystals database, as copied in the data set Massive Atomic Diversity"}, "ground_state": {"method": "r²SCAN+rVV10", "program": "dft", "energy_above_hull_meV_per_atom": 16, "magnetic_order": "none"}, "notes_on_the_results": {"notes": ["ε∞ is 3.24 and ε₀ is 9.31, and 1/ε∞ − 1/ε₀, as a mean over directions, is 0.201. The longitudinal polar modes that screen most lie at about 90 meV.", "Electrons, at a point near k = (0.44, 0, 0): the conductivity mass is 0.44, and α uses ⟨√m⟩² = 0.45. Summed over the polar modes, α is 1.66, and with a mean phonon of 90 meV the length √(ħ/2mω) is 9.7 Å. The polaron is bound by 152 meV, and its mass is 0.61. Another valley at a point near k = (0, 1, 0.45), 0.14 eV further from the gap, is left out.", "Holes, at a point near k = (0, 1, 0.43): the conductivity mass is 1.0, and α uses ⟨√m⟩² = 1.0. Summed over the polar modes, α is 2.53, and with a mean phonon of 89 meV the length √(ħ/2mω) is 6.4 Å. The polaron is bound by 234 meV, and its mass is 1.7. None of these numbers for the holes counts as a value, since in r²SCAN+rVV10 another valley at a point near k = (0.54, 0, 0), or a flat stretch of the band, lies within 0.05 eV of their edge, and the model leaves that out.", "The remaining notes are on the crystal's structure and ground state.", "The crystal lies 16 meV per atom above another structure of this formula, one from the Materials Project in space group Pm-3m.", "Another structure of this formula, a measured one (COD 9008622) in space group Fm-3m, lies 9 meV per atom below the crystal."]}, "run_times": {"this_property": ["r²SCAN+rVV10 finite-difference Γ-point phonons with their ground state (4 atoms, 144 k-points): 12 s on 16 vCPUs (Intel Xeon).", "r²SCAN DFPT permittivity and Born charges with their ground state (4 atoms, 144 k-points, further k-points of its own for the field's response): 11 s on 4 vCPUs (AMD EPYC).", "r²SCAN+rVV10 single point with band energies, 8 runs (4 atoms, 72 k-points): from 5 s (bands at 10 k-points) to 11 s (bands at 105 k-points) on 4 vCPUs (Intel Xeon), summing to 56 s.", "Together these used 7.7 vCPU-minutes."]}}